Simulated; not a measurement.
{"formula": "Zn2CoWO6", "space_group": "R3", "property": "phonon spectrum", "method": {"name": "harmonic phonons by finite displacements in r²SCAN+U", "program": "The DFT code for the forces and phonopy 4.13 for the interpolation, with our own scripts for the force constants and sums", "known_error": "In our tests of r²SCAN on magnetic insulators, mostly with a U, the highest optical frequency at Γ, without any longitudinal shift, was typically 1% from the measured one and at worst 35% (17 crystals), and the entropy, which lacks the spins' part, up to 22% too low (4)."}, "notes": ["The force constants are from frozen waves at 4 distinct wavevectors, on a superlattice that is at least 10 Å across.", "The LO–TO splitting is from Born charges and ε∞ found by perturbation theory with PBEsol+U, on the crystal as relaxed in PBEsol+U, with a U of 3.32 eV on Co and 6.2 eV on W, so the longitudinal modes and the highest frequency are less sure than the rest.", "The optical frequencies at Γ are without the shift of the longitudinal modes.", "The sums over the modes are given whether or not the crystal survives to each temperature, and leave out anharmonicity, thermal expansion and the spins' part.", "An instability between the calculated wavevectors could be missed, as could a weak one to a uniform strain.", "The Debye temperature is that of a Debye spectrum with the same mean frequency, and can lie far from the usual one, which rests on the sound waves.", "The dispersion's lines are in the reciprocal axes of the conventional cell, and run from Γ up to the wave that doubles the primitive cell. A point with * is interpolated, which is least sure for the lowest branches, and can make a real mode imaginary. At ζ = 0 the longitudinal modes have their shift for that direction.", "Wavevectors q are in the reciprocal axes of the conventional cell.", "The values leave out spin–orbit coupling.", "The remaining notes are on the crystal's structure and ground state.", "In our tests on oxides, the gap in r²SCAN with a U missed measured ones by 0.5 eV on average, and was about as often too wide as too narrow.", "r²SCAN+U can choose the wrong magnetic order, or give one to a crystal that really has none."], "values": {"has_imaginary_modes": false, "highest_frequency_cm-1": 841, "optical_frequencies_at_gamma_cm-1": [64, 145, 145, 153, 173, 173, 184, 220, 220, 240, 240, 267, 267, 270, 374, 374, 375, 422, 480, 480, 499, 579, 579, 614, 649, 649, 820], "highest_longitudinal_frequency_at_gamma_cm-1": 838, "frequencies_at_zone_boundary_cm-1": {"q = (1/2, 0, 1/2)": [46, 84, 87, 104, 118, 137, 159, 168, 185, 196, 217, 236, 250, 251, 263, 278, 314, 345, 375, 386, 420, 472, 500, 551, 563, 598, 608, 683, 742, 819], "q = (0, 1/2, 1)": [51, 75, 98, 111, 132, 139, 150, 162, 172, 197, 209, 228, 248, 261, 296, 301, 316, 355, 368, 412, 426, 490, 495, 542, 563, 582, 623, 681, 730, 817], "q = (0, 0, 3/2)": [66, 79, 79, 111, 111, 139, 171, 191, 191, 211, 229, 229, 246, 246, 279, 279, 350, 371, 371, 386, 432, 474, 474, 548, 576, 576, 653, 653, 706, 841]}, "dispersion_cm-1": {"(ζ, 0, 0)": {"ζ = 0": [0, 0, 0, 64, 145, 153, 153, 173, 174, 184, 220, 232, 240, 241, 267, 270, 280, 374, 375, 422, 432, 480, 499, 535, 579, 596, 614, 649, 749, 820], "ζ = 3/4*": [55, 76, 88, 110, 124, 139, 161, 172, 181, 208, 218, 228, 246, 262, 277, 312, 321, 339, 380, 391, 425, 486, 493, 527, 569, 587, 631, 669, 727, 828], "ζ = 3/2": [51, 75, 98, 111, 132, 139, 150, 162, 172, 197, 209, 228, 248, 261, 296, 301, 316, 355, 368, 412, 426, 490, 495, 542, 563, 582, 623, 681, 730, 817]}, "(ζ, ζ, 0)": {"ζ = 0": [0, 0, 0, 64, 145, 153, 153, 173, 174, 184, 220, 232, 240, 241, 267, 270, 280, 374, 375, 422, 432, 480, 499, 535, 579, 596, 614, 649, 749, 820], "ζ = 1/3*": [51, 80, 99, 113, 121, 130, 131, 174, 183, 193, 219, 232, 245, 254, 279, 304, 324, 338, 373, 408, 420, 476, 503, 531, 567, 588, 614, 702, 723, 819], "ζ = 1/2": [51, 75, 98, 111, 132, 139, 150, 162, 172, 197, 209, 228, 248, 261, 296, 301, 316, 355, 368, 412, 426, 490, 495, 542, 563, 582, 623, 681, 730, 817]}, "(0, 0, ζ)": {"ζ = 0": [0, 0, 0, 75, 145, 145, 156, 173, 173, 220, 220, 240, 240, 249, 267, 267, 361, 374, 374, 380, 422, 480, 480, 546, 579, 579, 649, 649, 699, 838], "ζ = 3/4*": [54, 56, 68, 107, 118, 127, 152, 179, 194, 214, 224, 235, 246, 256, 265, 276, 353, 361, 386, 388, 427, 465, 485, 547, 569, 586, 644, 659, 702, 840], "ζ = 3/2": [66, 79, 79, 111, 111, 139, 171, 191, 191, 211, 229, 229, 246, 246, 279, 279, 350, 371, 371, 386, 432, 474, 474, 548, 576, 576, 653, 653, 706, 841]}}, "density_of_states": {"bin_width_cm-1": 50, "percent_of_modes": [2, 9, 11, 11, 12, 8, 7, 5, 5, 6, 4, 7, 3, 3, 3, 0, 3]}, "mean_frequency_cm-1": 340, "mean_frequency_by_element_cm-1": {"Zn": 170, "Co": 202, "W": 184, "O": 445}, "debye_temperature_of_the_mean_frequency_K": 652, "widest_gap_cm-1": 68, "branch_groups": [{"branches": 21, "range_cm-1": [0, 432], "kinetic_energy_percent": {"O": 45, "Zn": 27, "Co": 14, "W": 13}}, {"branches": 2, "range_cm-1": [465, 504], "kinetic_energy_percent": {"O": 94}}, {"branches": 3, "range_cm-1": [522, 598], "kinetic_energy_percent": {"O": 94}}, {"branches": 3, "range_cm-1": [608, 749], "kinetic_energy_percent": {"O": 95}}, {"branches": 1, "range_cm-1": [817, 841], "kinetic_energy_percent": {"O": 99}}], "zero_point_energy_meV_per_atom": 63.2, "vibrational_free_energy_meV_per_atom": {"50 K": 63, "100 K": 61, "200 K": 50, "298 K": 32, "600 K": -61, "1000 K": -240}, "vibrational_entropy_J_per_K_mol_atoms": {"50 K": 1.8, "100 K": 5.9, "200 K": 14.4, "298 K": 21.4, "600 K": 36.6, "1000 K": 48.7}, "isochoric_heat_capacity_J_per_K_mol_atoms": {"50 K": 3.6, "100 K": 8.8, "200 K": 15.8, "298 K": 19.4, "600 K": 23.2, "1000 K": 24.3}, "isochoric_specific_heat_at_298_K_J_per_g_K": 0.414, "mean_on_site_force_constant_N_per_m": {"Zn": 159, "Co": 161, "W": 605, "O": 221}, "rms_displacement_along_one_axis_at_298_K_Å": {"Zn": 0.107, "Co": 0.073, "W": 0.062, "O": 0.083}, "rms_displacement_along_one_axis_at_0_K_Å": {"Zn": 0.047, "Co": 0.041, "W": 0.028, "O": 0.056}, "rms_displacement_by_axis_at_298_K_Å": {"Zn": {"c": 0.148, "perpendicular to c": 0.08}, "Co": {"c": 0.083, "perpendicular to c": 0.067}, "W": {"c": 0.06, "perpendicular to c": 0.063}, "O": {"c": 0.091, "perpendicular to c": 0.079}}}, "structure": {"cell": {"a": 5.184, "c": 13.844}, "sites": [["Zn", "3a", 0, 0, 0], ["Zn", "3a", 0, 0, 0.4615], ["Co", "3a", 0, 0, 0.7104], ["W", "3a", 0, 0, 0.2123], ["O", "9b", 0.0147, 0.6451, 0.9469], ["O", "9b", 0.0493, 0.3677, 0.783]], "relaxed_in": "r²SCAN+U (U = 2.3 eV on Co and 3 eV on W)", "starting_structure": "a calculated one from the Alexandria database"}, "ground_state": {"method": "r²SCAN+U", "program": "dft", "energy_above_hull_meV_per_atom": 57, "magnetic_order": "antiferromagnetic"}, "notes_on_the_results": {"notes": ["The zone's boundary is listed only where a wave doubles the cell. The softest mode there has 90% of its kinetic energy on Zn, and moves the atoms mostly along c. Zn moves furthest.", "The forces are those of its calculated antiferromagnetic order at 0 K."]}, "run_times": {"this_property": ["r²SCAN+U single point, 93 runs (spin-polarised): from 11 s (20 atoms, 100 k-points) to 1.9 min (40 atoms, 50 k-points) on 16 vCPUs, summing to 89 min.", "PBEsol+U single point, 4 runs (20 atoms, spin-polarised): from 11 s (32 k-points, light settings) to 17 s (49 k-points) on 4 vCPUs (Intel Xeon), summing to 55 s.", "PBEsol+U single point (20 atoms, 196 k-points, spin-polarised): 6 s on 16 vCPUs (AMD EPYC).", "PBEsol+U search for the lowest filling of the orbitals, 2 runs (20 atoms, 16 k-points, spin-polarised, light settings): 9 to 62 s each on 4 vCPUs (Intel Xeon).", "PBEsol+U relaxation (20 atoms, 49 k-points, spin-polarised, 7 steps): 13 s on 16 vCPUs (Intel Xeon).", "PBEsol+U single point with band energies, 2 runs (20 atoms, 196 k-points, spin-polarised): 7 s (bands at 14 k-points) and 22 s (bands at 48 k-points) on 16 vCPUs.", "PBEsol+U DFPT permittivity and Born charges with their ground state (20 atoms, 81 k-points, further k-points of its own for the field's response, spin-polarised): 38 s on 16 vCPUs (AMD EPYC).", "phonopy, phonon spectrum and thermal properties from given force constants (10 atoms): 6 s on 4 vCPUs (AMD EPYC).", "phonopy, phonon density of states from given force constants (10 atoms): 4 s on 4 vCPUs (AMD EPYC).", "phonopy, phonon dispersion from given force constants (10 atoms): 2 s on 4 vCPUs (AMD EPYC).", "Together these used 24 vCPU-hours."]}}